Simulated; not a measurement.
{"formula": "Ta2Ge", "space_group": "I4/mcm", "property": "Bader charges", "method": {"name": "r²SCAN, with Bader's analysis of the density", "program": "our DFT code", "known_error": "In our tests on over 100 crystals, our DFT code's and VASP's mean charges of an element differed by 0.01 e in the median, and by about 0.3 e at most, in perchlorates, where our DFT code's match a calculation with all the electrons."}, "notes": ["A Bader charge is not an oxidation state: in a salt it's usually smaller, and in an alloy it also counts how the atoms share the space.", "Our own script averages the atoms' charges, and gives any maximum of the density on a bond between two like atoms of a non-metal or metalloid to those atoms.", "Electrons between the atoms, as in an electride, count as an atom's unless the density has a maximum there.", "The values leave out spin–orbit coupling."], "values": {"mean_charges_e": {"Ta": 0.67, "Ge": -1.34}, "mean_basin_volumes_Å3": {"Ta": 16.6, "Ge": 17.1}}, "structure": {"cell": {"a": 6.194, "c": 5.234}, "sites": [["Ta", "8h", 0.1604, 0.6604, 0], ["Ge", "4a", 0, 0, 0.25]], "relaxed_in": "r²SCAN", "starting_structure": "a calculated one from the Alexandria database"}, "ground_state": {"method": "r²SCAN", "program": "our DFT code", "energy_above_hull_meV_per_atom": 59, "magnetic_order": "none"}, "notes_on_the_results": {"notes": ["The remaining notes are on the crystal's structure and ground state.", "Another structure of this formula, one from OQMD in space group Pnma, lies 53 meV per atom below the crystal."]}, "run_times": {"this_property": ["Our DFT code, r²SCAN single point with Bader charges (6 atoms, 864 k-points): 15 s on 4 vCPUs (AMD EPYC)."]}}